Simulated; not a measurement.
{"formula": "BaSrMgTeO6", "space_group": "F-43m", "property": "band gap's change with temperature", "method": {"name": "the non-adiabatic theory of Allen, Heine and Cardona, with r²SCAN's electrons and harmonic phonons from displaced atoms in a supercell, and a learned potential's thermal expansion", "program": "VASP 6.6.1, with our DFT code for the Born charges, the electronic permittivity and the expansion's effect on the gap; UPET 0.3.1 for the learned potentials; phonopy 4.13.0 to test the phonons; and our own scripts for the force constants, the longest polar waves, Fröhlich's estimate and the expansion", "known_error": "In our tests on tetrahedral group IV, III–V and II–VI semiconductors, 12 slopes near 300 K were typically 12% off measurement, mostly too gentle, and 15 zero-point shifts 40% off (most against the values in Miglio et al., arXiv:2011.12765), mostly too large in size, but other crystals may err far more: in LiH the method missed nearly all of the gap's measured fall from 0 to 300 K."}, "notes": ["Each shift, and each change of the cell, is from the static crystal, whose atoms are at rest. A band edge's shift is positive upward in energy. The edges' wave vectors are the ground state's, and a real or warm crystal may order its valleys otherwise. Excitons, spin–orbit coupling and the phonons' anharmonicity are left out.", "The thermal expansion is by the quasi-harmonic approximation to first order, in the learned potential PET-MAD, on a structure that the potential relaxed and DFT didn't. Its strains are put on the cell that is given, and DFT gives their effect on the gap.", "Such potentials' expansions are typically 10 to 20% off measurement, and sometimes far more.", "The phonons were calculated in one supercell, of 80 atoms and with one wave vector for its electrons, and interpolated to a mesh of 14×14×14, with a correction for longer polar waves.", "A broadening of the levels by 20 meV leaves the polar phonons' part of the slope unsure by about 20%, and usually too steep.", "The interpolation has the atoms' dipoles but not their quadrupoles, which overstates the piezoelectric coupling to sound, and can steepen the gap's fall by a few hundredths of a meV/K.", "With Te, spin–orbit coupling can change an edge and its shift.", "Fröhlich's binding, αħω, is what the field of the polar phonons alone would give a carrier at its band edge, and is only for comparison. Its mass is the square of the mean of √m over directions and over the edge's bands, a polar phonon's energy from the edge.", "The gap at 300 K is the ground state's gap without spin–orbit coupling plus the shift, so it has that gap's error.", "The remaining notes are on the crystal's structure and ground state.", "The gap in r²SCAN is typically 20 to 30% too narrow, by our tests."], "caution": "Some of these results are doubtful; see the notes after them.", "values": {"slope_at_300_K_meV_per_K": -1.03, "zero_point_shift_meV": -541, "shift_at_300_K_meV": -716, "change_from_0_to_300_K_meV": -175, "band_gap_at_300_K_in_r²SCAN_eV": 2.42, "by_vibrations_at_a_fixed_lattice": {"slope_at_300_K_meV_per_K": -0.72, "zero_point_shift_meV": -470, "shift_at_300_K_meV": -584}, "by_thermal_expansion": {"slope_at_300_K_meV_per_K": -0.31, "zero_point_shift_meV": -71, "shift_at_300_K_meV": -133}, "valence_edge_at_a_fixed_lattice": {"at": "Γ", "slope_at_300_K_meV_per_K": 0.32, "zero_point_shift_meV": 254, "shift_at_300_K_meV": 301}, "conduction_edge_at_a_fixed_lattice": {"at": "Γ", "slope_at_300_K_meV_per_K": -0.4, "zero_point_shift_meV": -216, "shift_at_300_K_meV": -282}, "frohlich_coupling": {"hole": 4.8, "electron": 2.2}, "frohlich_binding_meV": {"hole": 263, "electron": 122}, "frohlich_mass_m_e": {"hole": 1.8, "electron": 0.38}, "mean_electronic_permittivity": 3.6, "mean_static_permittivity": 17.3, "mean_polar_phonon_meV": 55, "mean_phonon_meV": 41, "rms_displacement_along_one_axis_pm": {"O": {"0 K": 6.0, "300 K": 9.5}, "Mg": {"0 K": 4.9, "300 K": 7.1}, "Sr": {"0 K": 4.4, "300 K": 9.4}, "Te": {"0 K": 2.7, "300 K": 5.0}, "Ba": {"0 K": 3.3, "300 K": 6.7}}, "volume_change_in_a_learned_potential_percent": {"0 K": 0.9, "300 K": 1.69}}, "structure": {"cell": {"a": 8.035}, "sites": [["Ba", "4a", 0, 0, 0], ["Sr", "4b", 0.5, 0.5, 0.5], ["Mg", "4c", 0.25, 0.25, 0.25], ["Te", "4d", 0.75, 0.75, 0.75], ["O", "24g", 0.5102, 0.25, 0.25]], "relaxed_in": "r²SCAN", "starting_structure": "a calculated one from the Materials Project"}, "ground_state": {"method": "r²SCAN", "program": "our DFT code", "energy_above_hull_meV_per_atom": 11, "band_gap_eV": 3.14, "band_gap_with_spin_orbit_eV": 3.14, "magnetic_order": "none"}, "notes_on_the_results": {"notes": ["The crystal distorts, or has imaginary modes at rest or under a slight strain, in the learned potential PET-OMAD, which relaxes the structure in place of DFT.", "A check by a second learned potential gave no usable result.", "Halving that mesh moves the shifts at 0 and 300 K by 42 and 26 meV, and the slope by 0.08 meV/K.", "In VASP's runs for the vibrations, the gap between the wave vectors of the ground state's edges is 3.09 eV before any shift."]}, "run_times": {"this_property": ["Our DFT code, r²SCAN single point, 5 runs (10 atoms): from 8 s (4×4×4 k-mesh) to 16 s (7×7×7 k-mesh) on 4 vCPUs (Intel Xeon), summing to 67 s.", "Our DFT code, r²SCAN DFPT permittivity and Born charges with their ground state (10 atoms, 4×4×4 k-mesh, further k-points of its own for the field's response): 18 s on 4 vCPUs (AMD EPYC).", "The learned potential PET-OMAD, relaxation, and quasi-harmonic phonons in supercells (10-atom unit cell): 33 s on 4 vCPUs (AMD EPYC).", "The learned potential PET-MAD, relaxation, and quasi-harmonic phonons in supercells (10-atom unit cell): 78 s on 4 vCPUs (AMD EPYC).", "Our DFT code, r²SCAN single point with band energies, 4 runs (10 atoms, 4×4×4 k-mesh, bands at 22 k-points): 13 to 14 s each on 4 vCPUs (Intel Xeon), summing to 53 s.", "The learned potential PET-OMat, relaxation, and quasi-harmonic phonons in supercells (10-atom unit cell): 41 s on 4 vCPUs (AMD EPYC)."]}}